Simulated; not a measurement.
{"formula": "La5PtZn4", "space_group": "P4/mmm", "property": "relaxed structure and formation energy", "method": {"name": "r²SCAN", "program": "dft", "known_error": "On alloys and other crystals with few anions or none in our tests, it missed measured formation enthalpies by 0.05 eV per atom and volumes by 1.5% on average. Its competing phases and elements may have used any of our builds. Put on one zero, their energies agreed within 0.13 meV per atom in nine of ten, but about one magnetic run in fifty ended in another state."}, "notes": ["A learned potential took the relaxation's first steps, and DFT finished it. No distortion of lower symmetry was looked for, except any that an order of spins or orbitals brings, so the crystal may be unstable against one.", "The values with spin–orbit coupling rest on a further run, with no atom moved and the spins started along c. All the others leave it out.", "The hull is built from a list of measured and predicted phases of these elements, in the same method. Most of those were relaxed by a learned potential and then loosely by DFT, which in a few left the potential's cell as it was.", "In our tests the cohesive energies of 22 transition metals missed by 0.4 eV per atom on average, and a compound carries its elements' errors in proportion.", "The states at the Fermi level are averaged over about 0.1 eV.", "A label such as La1 counts that element's sites, in the structure's order.", "The formation energy is relative to double hcp La, fcc Pt and hcp Zn.", "Our list of phases has no other structure of this formula, so none was compared."], "caution": "Some of these results are doubtful; see the notes after them.", "structure": {"cell": {"a": 3.747, "c": 18.58}, "sites": [["La", "1a", 0, 0, 0], ["La", "2g", 0, 0, 0.2019], ["La", "2g", 0, 0, 0.4072], ["Pt", "1d", 0.5, 0.5, 0.5], ["Zn", "2h", 0.5, 0.5, 0.1011], ["Zn", "2h", 0.5, 0.5, 0.2999]], "relaxed_in": "r²SCAN", "before_relaxation": {"source": "a calculated one from the Alexandria database", "space_group": "P4/mmm", "cell": {"a": 3.76, "c": 18.572}, "sites": [["La", "1a", 0, 0, 0], ["La", "2g", 0, 0, 0.2023], ["La", "2g", 0, 0, 0.4074], ["Pt", "1d", 0.5, 0.5, 0.5], ["Zn", "2h", 0.5, 0.5, 0.1015], ["Zn", "2h", 0.5, 0.5, 0.2999]]}}, "values": {"formation_energy_eV_per_atom": -0.497, "energy_above_hull_meV_per_atom": 32, "cohesive_energy_eV_per_atom": 3.62, "band_gap_eV": 0.0, "states_at_fermi_level_per_eV_per_atom": 0.79, "unenhanced_sommerfeld_coefficient_mJ_per_K2_per_mol_of_atoms": 1.86, "density_g_per_cm3": 7.33, "volume_Å3_per_atom": 26.08, "magnetic_order": "ferrimagnetic", "kind_of_order_is_decided_in_this_method": false, "net_moment_μB_per_formula_unit": 0.2, "formation_energy_with_spin_orbit_eV_per_atom": -0.49, "band_gap_with_spin_orbit_eV": 0.0, "states_at_fermi_level_with_spin_orbit_per_eV_per_atom": 0.77, "dimensions_of_bonding": 3, "is_polar": false, "nearest_neighbours_Å": {"La–Pt": 3.16, "La–Zn": 3.21}, "neighbours": {"La1": "8 Zn at 3.25 Å and 6 La at 3.75 Å", "La2": "8 Zn (4 at 3.21 and 4 at 3.24 Å) and 6 La (5 at 3.75 and 1 at 3.82 Å)", "La3": "4 Pt at 3.16 Å, 4 Zn at 3.32 Å and 6 La (1 at 3.45, 4 at 3.75 and 1 at 3.82 Å)", "Pt": "8 La at 3.16 Å [cube]", "Zn1": "8 La (4 at 3.24 and 4 at 3.25 Å)", "Zn2": "8 La (4 at 3.21 and 4 at 3.32 Å)"}, "shortest_distances_of_other_pairs_Å": {"Zn–Zn": 3.69, "Pt–Zn": 3.72, "Pt–Pt": 3.75}, "lowest_mixture_of_other_formulas": [{"formula": "LaZn2", "space_group": "Imma", "share_of_atoms": 0.4, "formation_energy_eV_per_atom": -0.4, "structure_is_from": "the Materials Project"}, {"formula": "La7Pt3", "space_group": "P6_3mc", "share_of_atoms": 0.333, "formation_energy_eV_per_atom": -0.844, "structure_is_from": "the Materials Project"}, {"formula": "LaZn", "space_group": "Pm-3m", "share_of_atoms": 0.267, "formation_energy_eV_per_atom": -0.329, "structure_is_from": "the Materials Project"}], "energy_above_that_mixture_meV_per_atom": 32}, "notes_on_the_results": {"notes": ["The relaxed crystal is itself among the listed phases, one from Alexandria.", "The magnetic order is undecided, since the lowest states are too close to rank with confidence. DFT often gives a metal weak moments that the real one lacks, so this one's may not be real."]}, "run_times": {"relaxation_and_ground_state": ["The learned potential PET-MAD, first guess at the structure, which DFT may not use (10 atoms): 17 s on 4 vCPUs (AMD EPYC).", "r²SCAN single point, 8 runs (10 atoms): from 11 s (128 k-points, light settings) to 26 s (507 k-points) on 4 vCPUs (AMD EPYC), summing to 2.9 min.", "r²SCAN single point, 5 runs (spin-polarised): from 20 s (20 atoms, 81 k-points, light settings) to 42 s (20 atoms, 64 k-points, light settings) on 16 vCPUs (AMD EPYC), summing to 2.3 min.", "r²SCAN relaxation (10 atoms, 144 k-points, spin-polarised, 4 steps): 16 s on 16 vCPUs (AMD EPYC).", "r²SCAN single point with band energies (10 atoms, 507 k-points, bands at 100 k-points, spin-polarised): 31 s on 16 vCPUs (AMD EPYC).", "r²SCAN single point with density of states (10 atoms, 98 k-points, 784-point k-mesh for the density of states, spin-polarised): 23 s on 16 vCPUs (AMD EPYC).", "r²SCAN+SOC single point with density of states (10 atoms, 98 k-points, 784-point k-mesh for the density of states): 64 s on 16 vCPUs (AMD EPYC).", "Together these used 86 vCPU-minutes."]}}